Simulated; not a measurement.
{"formula": "Na2LaCeTi4O12", "space_group": "C2", "property": "electric field gradients and quadrupole couplings", "method": {"name": "r²SCAN+U (U = 1 eV on Ce and 1.4 eV on Ti)", "program": "dft", "known_error": "In our tests on 74 crystals, none a known magnet or with a U, 83 quadrupole couplings lay typically 10% from the measured ones, but small ones can be far off, and in four salts with nearly degenerate d orbitals Fe's Mössbauer splittings were mostly 1.6 to 3 times too large."}, "notes": ["The gradients are for atoms at rest. Vzz is the tensor's principal value of largest size. A coupling is the size of eQVzz/h, for the isotope's tabulated quadrupole moment Q (Stone, IAEA, INDC(NDS)-0833, 2021). A site's number counts its element's sites in the structure's order.", "Spin–orbit coupling is left out, which can move the gradients at and beside Ce. In our tests it moved some heavy elements' by next to nothing, and Bi's in Bi₂Se₃ by over half.", "The gradients are those of the magnetic state, whose order, uneven filling of the orbitals or slight distortion can give a site a gradient or an asymmetry that the structure's symmetry forbids. Where it makes a site's atoms differ, the largest is given. An NQR line leaves out the hyperfine field of that order, which would split it.", "The remaining notes are on the crystal's structure and ground state.", "In our tests on UO₂, CeO₂ and CeF₃, the gap in r²SCAN+U was about 1 to 3 eV too narrow (against the measured gaps in Chen and Kaltsoyannis, J. Phys. Chem. C 126, 11426, 2022; Lukens et al., Chemical Science, 2023; and Itoh et al., Journal of Luminescence, 2009).", "r²SCAN+U can choose the wrong magnetic order, or give one to a crystal that really has none."], "caution": "The crystal's structure or ground state is in some doubt; see the notes after the results.", "structure": {"cell": {"a": 9.425, "b": 5.464, "c": 9.463, "beta": 109.56}, "sites": [["Na", "4c", 0.2502, 0, 0.2487], ["La", "2a", 0, 0.5007, 0], ["Ce", "2b", 0, -0.0004, 0.5], ["Ti", "4c", 0.1257, 0.0009, 0.8744], ["Ti", "4c", 0.1267, 0.4992, 0.3764], ["O", "2a", 0, 0.9442, 0], ["O", "2b", 0, 0.4368, 0.5], ["O", "4c", 0, 0.28, 0.7789], ["O", "4c", -0.0002, 0.7803, 0.7191], ["O", "4c", 0.2492, 0.0568, 0.7487], ["O", "4c", 0.2497, 0.7199, 0.5293], ["O", "4c", 0.2494, 0.7234, 0.9725]], "relaxed_in": "r²SCAN+U (U = 1 eV on Ce and 1.4 eV on Ti)", "starting_structure": "a calculated one from the Materials Project"}, "values": {"sites": {"Na": {"Vzz_1e21_V_per_m2": 0.67, "asymmetry": 0.01, "Vzz_axis": "at 90° to its shortest bond (to O)", "isotope": "23Na", "quadrupole_coupling_size_MHz": 1.68, "highest_NQR_line_MHz": 0.84}, "La": {"Vzz_1e21_V_per_m2": 8.09, "asymmetry": 0.02, "isotope": "139La", "quadrupole_coupling_size_MHz": 40.3, "highest_NQR_line_MHz": 8.63}, "Ce": {"Vzz_1e21_V_per_m2": null}, "Ti1": {"Vzz_1e21_V_per_m2": 0.71, "asymmetry": 0.45, "isotope": "49Ti", "quadrupole_coupling_size_MHz": 4.26, "highest_NQR_line_MHz": 0.893}, "Ti2": {"Vzz_1e21_V_per_m2": 0.6, "asymmetry": 0.55, "isotope": "49Ti", "quadrupole_coupling_size_MHz": 3.58, "highest_NQR_line_MHz": 0.743}, "O1": {"Vzz_1e21_V_per_m2": -2.41, "asymmetry": 0.72, "isotope": "17O", "quadrupole_coupling_size_MHz": 1.49, "highest_NQR_line_MHz": 0.414}, "O2": {"Vzz_1e21_V_per_m2": -2.39, "asymmetry": 0.51, "isotope": "17O", "quadrupole_coupling_size_MHz": 1.48, "highest_NQR_line_MHz": 0.424}, "O3": {"Vzz_1e21_V_per_m2": -2.39, "asymmetry": 0.67, "isotope": "17O", "quadrupole_coupling_size_MHz": 1.48, "highest_NQR_line_MHz": 0.413}, "O4": {"Vzz_1e21_V_per_m2": -2.41, "asymmetry": 0.57, "isotope": "17O", "quadrupole_coupling_size_MHz": 1.49, "highest_NQR_line_MHz": 0.425}, "O5": {"Vzz_1e21_V_per_m2": -3.23, "asymmetry": 0.11, "isotope": "17O", "quadrupole_coupling_size_MHz": 2.0, "highest_NQR_line_MHz": 0.598}, "O6": {"Vzz_1e21_V_per_m2": -3.25, "asymmetry": 0.15, "isotope": "17O", "quadrupole_coupling_size_MHz": 2.01, "highest_NQR_line_MHz": 0.6}, "O7": {"Vzz_1e21_V_per_m2": -3.21, "asymmetry": 0.15, "isotope": "17O", "quadrupole_coupling_size_MHz": 1.99, "highest_NQR_line_MHz": 0.593}}}, "ground_state": {"method": "r²SCAN+U", "program": "dft", "energy_above_hull_meV_per_atom": 14, "magnetic_order": "ferromagnetic", "kind_of_order_is_decided_in_this_method": false}, "notes_on_the_results": {"notes": ["In 10²¹ V/m², Vzz comes out as +7.6 (asymmetry 0.04) at Ce. That isn't given as a value, since the f shell may be partly filled, and this calculation can't be relied on for which of its orbitals are filled.", "Among the atoms of Na, Vzz lies along 2 different directions.", "The remaining notes are on the crystal's structure and ground state.", "The magnetic order is undecided, since the lowest states are too close to rank with confidence.", "The electrons with a U may settle in several states, and this is the lowest that a search found in this cell."]}, "run_times": {"this_property": ["r²SCAN+U single point with electric field gradients (20 atoms, 196 k-points, spin-polarised): 26 s on 16 vCPUs (AMD EPYC)."]}}